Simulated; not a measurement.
{"case": "Li as an interstitial at the interface of Ge on Si(111)", "method": "The results below are calculated by density functional theory, and not measured. Each follows the name of its functional. The learned potential PET-MAD relaxed 116 starting structures. From its lowest, the roomiest holes and displacements of the best, r²SCAN in our DFT code (PAW, 500 eV, Gaussian smearing of 0.1 eV) relaxed 29 to 0.02 eV/Å on a shifted 3×3 k-mesh, and gave the listed sites' values on 9×9. The cell keeps the clean superlattice's size. HSE06, also in our DFT code, ran on the whole cell at r²SCAN's structures. Its value is its difference from r²SCAN on 3×3, added to r²SCAN's. Taking that on 2×2 instead moves the energies and shifts that are given by up to 0.01 eV. For 4 of HSE06's sites our DFT code warned that a state with a gap or unpaired electrons might lie lower, which wasn't pursued. Band edges are the bulk crystal's in the same functional, placed in the cell by the potential at its atoms. A site has spin only where a moment is given. Nothing has spin–orbit coupling.", "check_against_measurements": "Eight partition energies, of B, P and As between Si or Ge and SiGe and of Be and Zn at junctions on GaAs and InP, were compared with values worked out from measured concentrations, after scaling to the measured alloy where that differed. r²SCAN had the preferred side right in all eight and missed them by 0.05 eV (root mean square), and HSE06 by 0.07 eV, against 0.12 eV for guessing no preference. Arsenic was tested only against Ge, and the values on Si are means over two ordered alloys, of which that with 25% Ge gave P no preference. No measurement tested the segregation energies to the interface itself, the shifts, the offsets, any interstitial, any other dopant or host, or any other sort of junction.", "numerical_checks": "In 13 cases at such junctions, r²SCAN single points in VASP came within 0.02 eV of our DFT code's for one segregation energy each and any shift, and a finer k-mesh moved those by up to 0.02 eV. A longer search found no lower site for that energy. In eight more, with Li, Na, Cu, Br, Tl, Pb, Sc and Cd, r²SCAN in VASP came within 0.03 eV.", "limits": "This is one ordered interface at 0 K, with one dopant atom in each cell. It has no steps, dislocations, vacancies, clusters or second phases, which can dominate a real sample, and nothing tests whether so much of the dopant would dissolve.", "interface": "Calculated figures here are r²SCAN's, unless another method is named. The cell is a coherent (111) superlattice of 28 Å of Si and 30 Å of Ge, in the diamond structure, at r²SCAN's lattice constant of Si (a = 5.444 Å). The Ge is compressed by 4.1% in the plane. The interfaces lie between bilayers. In r²SCAN the clean cell has a gap of only 0.11 eV on a k-mesh through Γ, so a small shift of the bands can move charge between the layers. The atoms and the period were relaxed in r²SCAN from the ideal lattice's sites. No intermixed or stepped interface was tried, and there are no dislocations.", "definitions": "The segregation energy is that of the cell with Li on the lowest site found at the interface, less that with it on the lowest found in one side's interior, both as an interstitial. It is negative where the dopant prefers the interface, which reaches from about 3.2 Å under the boundary to 3.3 Å over it. The boundary is the height at which Si, below, meets Ge. The energies in sites count from that lowest site at the interface. Every cell is neutral and has one dopant, so in an interior too the dopants form a sheet. Its carriers can pass to the other side, 1 to 2 nm away, so that reference isn't a bulk crystal's at a set Fermi level. The shift is the rise that the dopant gives to the bands of Ge against those of Si, from the electrostatic potential at each side's deep atoms, followed along its slope to the boundary. Only one of the cell's two interfaces is doped. An offset is the edge of Ge less that of Si. Li was also tried in place of Ge or Si, with DFT only where the potential put that near the lowest. Sites that replace different atoms are compared at the chemical potentials that the crystals Si and Ge set.", "warnings": ["There is no value at a lower density, so how far the results are from a lone dopant's is untested."], "dopant_density_in_1e14_per_cm2": 1.95, "segregation_energy_eV": {"from the interior of Si": {"r2SCAN": 0.05, "HSE06": 0.05}, "from the interior of Ge": {"r2SCAN": -0.1, "HSE06": -0.1}}, "band_offset_shift_eV": {"r2SCAN": null, "HSE06": null}, "lowest_site_at_the_interface": {"relaxed_in": "r2SCAN", "place": "the interface", "sort": "as an interstitial", "height_over_the_boundary_A": -0.3, "neighbours": "6 Si at 2.46 to 2.81 Å and 4 Ge at 2.48 to 2.71 Å"}, "partition_energy_eV": {"inside Ge less inside Si": {"r2SCAN": 0.15, "HSE06": 0.15}}, "band_offsets_eV": {"r2SCAN": {"clean": {"valence": 0.84, "conduction": 0.27}}, "HSE06": {"clean": {"valence": 0.95, "conduction": 0.35}}}, "sites": [{"relaxed_in": "r2SCAN", "place": "the interior of Si", "sort": "as an interstitial", "height_over_the_boundary_A": -15.4, "neighbours": "10 Si at 2.43 to 2.76 Å", "counts_as_the_interface": false, "energy_eV": {"r2SCAN": -0.05, "HSE06": -0.05}}, {"relaxed_in": "r2SCAN", "place": "the interface", "sort": "as an interstitial", "height_over_the_boundary_A": -0.3, "neighbours": "6 Si at 2.46 to 2.81 Å and 4 Ge at 2.48 to 2.71 Å", "counts_as_the_interface": true, "energy_eV": {"r2SCAN": 0.0, "HSE06": 0.0}, "band_offset_shift_eV": {"r2SCAN": null, "HSE06": null}}, {"relaxed_in": "r2SCAN", "place": "the interface", "sort": "as an interstitial", "height_over_the_boundary_A": 0.4, "neighbours": "6 Ge at 2.44 to 2.83 Å and 4 Si at 2.45 to 2.76 Å", "counts_as_the_interface": true, "energy_eV": {"r2SCAN": 0.04}, "band_offset_shift_eV": {"r2SCAN": null}}, {"relaxed_in": "r2SCAN", "place": "the interface", "sort": "as an interstitial", "height_over_the_boundary_A": 3.0, "neighbours": "10 Ge at 2.47 to 2.89 Å", "counts_as_the_interface": true, "energy_eV": {"r2SCAN": 0.02, "HSE06": 0.02}, "band_offset_shift_eV": {"r2SCAN": null, "HSE06": null}}, {"relaxed_in": "r2SCAN", "place": "the interface", "sort": "as an interstitial", "height_over_the_boundary_A": 3.6, "neighbours": "10 Ge at 2.48 to 2.90 Å", "counts_as_the_interface": true, "energy_eV": {"r2SCAN": 0.02}, "band_offset_shift_eV": {"r2SCAN": null}}, {"relaxed_in": "r2SCAN", "place": "the interior of Ge", "sort": "as an interstitial", "height_over_the_boundary_A": 13.0, "neighbours": "10 Ge at 2.48 to 2.89 Å", "counts_as_the_interface": false, "energy_eV": {"r2SCAN": 0.1, "HSE06": 0.1}}, {"relaxed_in": "r2SCAN", "place": "the interior of Ge", "sort": "as an interstitial", "height_over_the_boundary_A": 13.6, "neighbours": "10 Ge at 2.48 to 2.89 Å", "counts_as_the_interface": false, "energy_eV": {"r2SCAN": 0.1}}], "change_in_an_electrons_potential_energy": {"about": "In r²SCAN, with the dopant on that lowest site: the median over the other atoms in slices of 4 Å, against the deep atoms of Si.", "height_over_the_boundary_A": [-27, -22, -17, -14, -10, -6, -2, 2, 6, 10, 14, 18, 22, 26, 29], "eV": [-0.06, -0.02, 0.02, 0.02, 0.0, -0.14, -0.48, -0.53, -0.43, -0.31, -0.24, -0.19, -0.16, -0.12, -0.09]}, "why_null": ["For r²SCAN's shift, HSE06's shift and a shift in sites: the doped cell has a partly filled band or bent bands, so that the shift depends on where it's read."], "structures": {"about": "Cartesian positions in Å, both relaxed in r²SCAN. The doped one has the lowest site at the interface, and began from PET-MAD's relaxed structure. Atoms count from 1.", "cell": [[7.6995, 0.0, 0.0], [-3.8497, 6.668, 0.0], [0.0, 0.0, 58.1917]], "boundary_z": 27.82, "clean": ["Si 0.001 -0.001 0.702", "Si -1.924 3.333 0.703", "Si 3.851 0.000 0.702", "Si 1.926 3.333 0.702", "Si 0.001 2.222 1.483", "Si -1.924 5.556 1.483", "Si 3.851 2.222 1.483", "Si 1.926 5.556 1.483", "Si 0.001 2.222 3.841", "Si -1.924 5.556 3.841", "Si 3.850 2.222 3.841", "Si 1.925 5.556 3.841", "Si 1.926 1.111 4.627", "Si 0.001 4.445 4.627", "Si 5.775 1.111 4.627", "Si 3.850 4.445 4.627", "Si 1.925 1.111 6.984", "Si 0.000 4.445 6.984", "Si 5.774 1.111 6.983", "Si 3.850 4.445 6.983", "Si 0.000 0.000 7.769", "Si -1.925 3.334 7.769", "Si 3.850 0.000 7.769", "Si 1.925 3.334 7.769", "Si -0.001 0.000 10.125", "Si -1.926 3.334 10.125", "Si 3.849 0.000 10.125", "Si 1.924 3.334 10.125", "Si 0.000 2.223 10.910", "Si -1.925 5.557 10.911", "Si 3.849 2.223 10.911", "Si 1.924 5.557 10.911", "Si -0.001 2.223 13.267", "Si -1.926 5.557 13.267", "Si 3.848 2.223 13.267", "Si 1.924 5.557 13.267", "Si 1.924 1.112 14.052", "Si -0.001 4.446 14.052", "Si 5.774 1.112 14.052", "Si 3.849 4.446 14.052", "Si 1.923 1.112 16.409", "Si -0.002 4.446 16.409", "Si 5.773 1.112 16.409", "Si 3.848 4.446 16.409", "Si -0.001 0.001 17.194", "Si -1.926 3.335 17.194", "Si 3.848 0.001 17.194", "Si 1.923 3.335 17.194", "Si -0.002 0.001 19.551", "Si -1.927 3.335 19.551", "Si 3.848 0.001 19.551", "Si 1.923 3.335 19.551", "Si -0.002 2.224 20.336", "Si -1.927 5.558 20.336", "Si 3.848 2.224 20.336", "Si 1.923 5.558 20.336", "Si -0.003 2.224 22.693", "Si -1.928 5.558 22.693", "Si 3.847 2.224 22.693", "Si 1.922 5.558 22.693", "Si 1.922 1.113 23.478", "Si -0.002 4.447 23.478", "Si 5.772 1.113 23.478", "Si 3.847 4.447 23.478", "Si 1.922 1.113 25.837", "Si -0.003 4.447 25.837", "Si 5.772 1.113 25.837", "Si 3.847 4.447 25.837", "Si -0.003 0.001 26.617", "Si -1.927 3.335 26.617", "Si 3.847 0.002 26.617", "Si 1.922 3.335 26.617", "Ge -0.003 0.001 29.015", "Ge -1.927 3.336 29.015", "Ge 3.847 0.002 29.015", "Ge 1.922 3.335 29.015", "Ge -0.002 2.224 29.899", "Ge -1.927 5.558 29.899", "Ge 3.847 2.224 29.899", "Ge 1.922 5.558 29.899", "Ge -0.003 2.223 32.340", "Ge -1.928 5.557 32.340", "Ge 3.847 2.224 32.340", "Ge 1.922 5.558 32.340", "Ge 1.923 1.112 33.221", "Ge -0.002 4.446 33.221", "Ge 5.772 1.112 33.221", "Ge 3.847 4.446 33.221", "Ge 1.923 1.112 35.664", "Ge -0.002 4.446 35.665", "Ge 5.772 1.112 35.664", "Ge 3.847 4.446 35.664", "Ge -0.002 0.001 36.546", "Ge -1.927 3.335 36.546", "Ge 3.848 0.001 36.546", "Ge 1.923 3.334 36.546", "Ge -0.002 0.001 38.989", "Ge -1.926 3.334 38.990", "Ge 3.848 0.000 38.990", "Ge 1.924 3.334 38.990", "Ge -0.001 2.223 39.871", "Ge -1.926 5.557 39.871", "Ge 3.849 2.223 39.871", "Ge 1.924 5.557 39.871", "Ge -0.001 2.222 42.315", "Ge -1.926 5.557 42.315", "Ge 3.849 2.223 42.315", "Ge 1.924 5.556 42.315", "Ge 1.925 1.111 43.196", "Ge -0.001 4.445 43.196", "Ge 5.774 1.111 43.196", "Ge 3.849 4.445 43.196", "Ge 1.925 1.111 45.640", "Ge 0.000 4.445 45.640", "Ge 5.775 1.111 45.640", "Ge 3.850 4.445 45.640", "Ge 0.000 -0.001 46.521", "Ge -1.925 3.333 46.522", "Ge 3.850 -0.001 46.521", "Ge 1.925 3.334 46.522", "Ge 0.001 -0.001 48.965", "Ge -1.924 3.333 48.965", "Ge 3.850 -0.001 48.965", "Ge 1.925 3.333 48.965", "Ge 0.001 2.222 49.847", "Ge -1.924 5.556 49.847", "Ge 3.851 2.221 49.847", "Ge 1.926 5.556 49.847", "Ge 0.001 2.222 52.290", "Ge -1.924 5.556 52.290", "Ge 3.850 2.222 52.290", "Ge 1.926 5.556 52.290", "Ge 1.926 1.110 53.171", "Ge 0.001 4.444 53.171", "Ge 5.776 1.111 53.171", "Ge 3.851 4.444 53.171", "Ge 1.926 1.111 55.612", "Ge 0.001 4.445 55.612", "Ge 5.775 1.111 55.612", "Ge 3.851 4.445 55.612", "Ge 0.001 -0.001 56.497", "Ge -1.924 3.333 56.497", "Ge 3.851 -0.001 56.497", "Ge 1.926 3.333 56.497"], "doped": ["Si 0.000 -0.001 0.695", "Si -1.925 3.333 0.695", "Si 3.849 0.000 0.695", "Si 1.924 3.334 0.695", "Si 0.000 2.222 1.473", "Si -1.925 5.556 1.473", "Si 3.850 2.222 1.474", "Si 1.925 5.556 1.474", "Si 0.000 2.222 3.830", "Si -1.925 5.556 3.830", "Si 3.850 2.222 3.831", "Si 1.925 5.556 3.831", "Si 1.926 1.110 4.613", "Si 0.001 4.444 4.613", "Si 5.775 1.111 4.614", "Si 3.851 4.445 4.614", "Si 1.926 1.110 6.968", "Si 0.001 4.444 6.968", "Si 5.775 1.111 6.969", "Si 3.851 4.445 6.969", "Si 0.001 -0.001 7.752", "Si -1.923 3.333 7.751", "Si 3.851 -0.002 7.751", "Si 1.926 3.332 7.751", "Si 0.001 -0.001 10.107", "Si -1.923 3.333 10.107", "Si 3.851 -0.002 10.106", "Si 1.926 3.332 10.106", "Si 0.002 2.221 10.890", "Si -1.923 5.555 10.890", "Si 3.852 2.221 10.888", "Si 1.927 5.555 10.889", "Si 0.002 2.221 13.245", "Si -1.923 5.555 13.245", "Si 3.851 2.221 13.243", "Si 1.926 5.555 13.245", "Si 1.928 1.110 14.027", "Si 0.002 4.443 14.028", "Si 5.776 1.110 14.027", "Si 3.852 4.442 14.027", "Si 1.928 1.110 16.383", "Si 0.001 4.443 16.384", "Si 5.775 1.110 16.382", "Si 3.851 4.442 16.382", "Si 0.002 -0.002 17.160", "Si -1.923 3.332 17.167", "Si 3.852 -0.002 17.167", "Si 1.927 3.332 17.167", "Si 0.001 -0.002 19.512", "Si -1.924 3.332 19.523", "Si 3.851 -0.002 19.523", "Si 1.926 3.332 19.524", "Si 0.002 2.216 20.299", "Si -1.925 5.556 20.299", "Si 3.852 2.220 20.303", "Si 1.931 5.556 20.300", "Si 0.001 2.209 22.655", "Si -1.931 5.560 22.655", "Si 3.852 2.220 22.659", "Si 1.936 5.560 22.655", "Si 1.933 1.109 23.439", "Si 0.006 4.441 23.389", "Si 5.775 1.110 23.442", "Si 3.856 4.437 23.440", "Si 1.918 1.104 25.797", "Si 0.003 4.442 25.732", "Si 5.785 1.104 25.798", "Si 3.854 4.453 25.797", "Si 0.007 -0.005 26.604", "Si -1.868 3.354 26.571", "Si 3.858 -0.060 26.570", "Si 1.887 3.355 26.571", "Ge 0.004 -0.004 28.993", "Ge -1.899 3.338 29.015", "Ge 3.851 -0.026 29.014", "Ge 1.914 3.342 29.016", "Ge 0.010 2.202 29.910", "Ge -1.935 5.558 29.908", "Ge 3.858 2.217 29.987", "Ge 1.942 5.562 29.909", "Ge 0.001 2.226 32.351", "Ge -1.919 5.554 32.349", "Ge 3.852 2.223 32.417", "Ge 1.921 5.554 32.350", "Ge 1.913 1.102 33.246", "Ge 0.001 4.444 33.240", "Ge 5.791 1.102 33.247", "Ge 3.851 4.462 33.246", "Ge 1.920 1.110 35.688", "Ge -0.002 4.446 35.682", "Ge 5.775 1.110 35.689", "Ge 3.848 4.449 35.688", "Ge -0.001 0.000 36.575", "Ge -1.926 3.335 36.563", "Ge 3.848 -0.001 36.564", "Ge 1.923 3.334 36.563", "Ge -0.004 0.002 39.014", "Ge -1.928 3.336 39.006", "Ge 3.846 0.001 39.006", "Ge 1.922 3.335 39.006", "Ge -0.003 2.226 39.888", "Ge -1.927 5.557 39.888", "Ge 3.847 2.224 39.885", "Ge 1.921 5.557 39.888", "Ge -0.004 2.225 42.329", "Ge -1.928 5.558 42.329", "Ge 3.846 2.224 42.327", "Ge 1.920 5.558 42.329", "Ge 1.922 1.113 43.207", "Ge -0.003 4.447 43.210", "Ge 5.772 1.113 43.207", "Ge 3.847 4.446 43.207", "Ge 1.922 1.113 45.649", "Ge -0.004 4.447 45.651", "Ge 5.771 1.113 45.649", "Ge 3.846 4.447 45.649", "Ge -0.003 0.001 46.527", "Ge -1.928 3.335 46.528", "Ge 3.847 0.002 46.528", "Ge 1.922 3.335 46.529", "Ge -0.003 0.001 48.969", "Ge -1.928 3.335 48.970", "Ge 3.847 0.002 48.970", "Ge 1.922 3.335 48.970", "Ge -0.002 2.223 49.849", "Ge -1.927 5.558 49.849", "Ge 3.847 2.224 49.850", "Ge 1.923 5.558 49.849", "Ge -0.002 2.224 52.290", "Ge -1.927 5.558 52.290", "Ge 3.847 2.224 52.291", "Ge 1.923 5.558 52.290", "Ge 1.923 1.112 53.169", "Ge -0.002 4.446 53.169", "Ge 5.773 1.112 53.170", "Ge 3.848 4.446 53.169", "Ge 1.923 1.112 55.609", "Ge -0.002 4.446 55.608", "Ge 5.773 1.112 55.609", "Ge 3.848 4.446 55.609", "Ge -0.001 0.000 56.491", "Ge -1.926 3.334 56.491", "Ge 3.849 0.000 56.491", "Ge 1.924 3.334 56.491", "Li 3.858 2.218 27.504"]}, "run_times": ["r²SCAN relaxation in our DFT code, 30 runs (144 to 145 atoms): 101 to 691 s each on 16 vCPUs (AMD EPYC).", "search of the dopant's sites with the learned potential PET-MAD (144 atoms): 303 s on 16 vCPUs (Intel Xeon).", "r²SCAN single point in our DFT code, 17 runs (2 to 145 atoms): 6 to 355 s each on 16 vCPUs (AMD EPYC, Intel Xeon).", "r²SCAN single point in our DFT code, 8 runs (144 to 145 atoms): 226 to 303 s each on 32 vCPUs (AMD EPYC).", "HSE06 single point in our DFT code (144 atoms): 297 s on 60 vCPUs (Intel Xeon).", "HSE06 single point in our DFT code, 4 runs (145 atoms): 180 to 225 s each on 32 vCPUs (AMD EPYC).", "HSE06 single point in our DFT code, 5 runs (144 to 145 atoms): 142 to 200 s each on 16 vCPUs (AMD EPYC).", "r²SCAN band edges of a bulk crystal in our DFT code, 4 runs (2 atoms): 3 to 5 s each on 16 vCPUs (AMD EPYC).", "HSE06 band edges of a bulk crystal in our DFT code, 2 runs (2 atoms): 6 to 8 s each on 16 vCPUs (AMD EPYC)."]}